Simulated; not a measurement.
{"formula": "Gd3Pd6Sb5", "space_group": "Pmmn", "property": "electric field gradients and quadrupole couplings", "method": {"name": "r²SCAN", "program": "our DFT code", "known_error": "In our tests on 74 crystals, none a known magnet or with a U, 83 quadrupole couplings lay typically 10% from the measured ones, but small ones can be far off, and in four salts with nearly degenerate d orbitals Fe's Mössbauer splittings were mostly 1.6 to 3 times too large."}, "notes": ["The gradients are for atoms at rest. Vzz is the tensor's principal value of largest size. A coupling is the size of eQVzz/h, for the isotope's tabulated quadrupole moment Q (Stone, IAEA, INDC(NDS)-0833, 2021). A site's number counts its element's sites in the structure's order.", "Spin–orbit coupling is left out, which can move the gradients at and beside Gd and Sb. In our tests it moved some heavy elements' by next to nothing, and Bi's in Bi₂Se₃ by over half.", "The gradient at Gd1 and Gd2 is less sure than the known error says: in our tests on three metals, Gd's was 0.4 to 1.6 times the measured one.", "The gradients are those of the magnetic state, whose order, uneven filling of the orbitals or slight distortion can give a site a gradient or an asymmetry that the structure's symmetry forbids. Where it makes a site's atoms differ, the largest is given. An NQR line leaves out the hyperfine field of that order, which would split it.", "The remaining notes are on the crystal's structure and ground state.", "r²SCAN can choose the wrong magnetic order in a metal."], "caution": "Some of these results are doubtful; see the notes after them.", "values": {"sites": {"Gd1": {"Vzz_1e21_V_per_m2": 2.61, "asymmetry": 0.07, "isotope": "155Gd", "quadrupole_coupling_size_MHz": 80.1, "highest_NQR_line_MHz": 40.1}, "Gd2": {"Vzz_1e21_V_per_m2": -1.7, "asymmetry": 0.74, "isotope": "155Gd", "quadrupole_coupling_size_MHz": 52.1, "highest_NQR_line_MHz": 28.3}, "Pd1": {"Vzz_1e21_V_per_m2": 2.46, "asymmetry": 0.6, "isotope": "105Pd", "quadrupole_coupling_size_MHz": 39.3, "highest_NQR_line_MHz": 11.1}, "Pd2": {"Vzz_1e21_V_per_m2": -4.14, "asymmetry": 0.43, "isotope": "105Pd", "quadrupole_coupling_size_MHz": 66.0, "highest_NQR_line_MHz": 19.1}, "Pd3": {"Vzz_1e21_V_per_m2": 2.11, "asymmetry": 0.3, "isotope": "105Pd", "quadrupole_coupling_size_MHz": 33.6, "highest_NQR_line_MHz": 9.92}, "Pd4": {"Vzz_1e21_V_per_m2": -2.5, "asymmetry": 0.63, "isotope": "105Pd", "quadrupole_coupling_size_MHz": 39.8, "highest_NQR_line_MHz": 11.2}, "Sb1": {"Vzz_1e21_V_per_m2": 18.7, "asymmetry": 0.05, "Vzz_axis": "along c", "isotope": "121Sb", "quadrupole_coupling_size_MHz": 246, "highest_NQR_line_MHz": 73.7}, "Sb2": {"Vzz_1e21_V_per_m2": 18.1, "asymmetry": 0.34, "Vzz_axis": "at 64° to its shortest bond (to Pd)", "isotope": "121Sb", "quadrupole_coupling_size_MHz": 238, "highest_NQR_line_MHz": 69.7}, "Sb3": {"Vzz_1e21_V_per_m2": 5.81, "asymmetry": 0.1, "Vzz_axis": "towards a neighbouring Pd", "isotope": "121Sb", "quadrupole_coupling_size_MHz": 76.3, "highest_NQR_line_MHz": 22.8}}}, "structure": {"origin_choice": 2, "cell": {"a": 4.399, "b": 13.285, "c": 10.15}, "sites": [["Gd", "2a", 0.25, 0.25, 0.2453], ["Gd", "4e", 0.25, 0.5738, 0.2451], ["Pd", "2b", 0.25, 0.75, 0.0205], ["Pd", "2b", 0.25, 0.75, 0.4684], ["Pd", "4e", 0.25, 0.089, 0.9894], ["Pd", "4e", 0.25, 0.5693, 0.6074], ["Sb", "2a", 0.25, 0.25, 0.825], ["Sb", "4e", 0.25, 0.1228, 0.5243], ["Sb", "4e", 0.25, 0.5886, 0.8614]], "relaxed_in": "r²SCAN", "starting_structure": "a calculated one from the Open Quantum Materials Database"}, "ground_state": {"method": "r²SCAN", "program": "our DFT code", "energy_above_hull_meV_per_atom": 37, "magnetic_order": "ferrimagnetic", "kind_of_order_is_decided_in_this_method": false}, "notes_on_the_results": {"notes": ["By Löwdin's projections, Sb1's p orbital along the axis of Vzz holds 1.05 electrons, and the two across it 1.23 each on average; Sb2's p orbital along the axis of Vzz holds 1.06 electrons, and the two across it 1.25 each on average; Sb3's p orbital along the axis of Vzz holds 1.18 electrons, and the two across it 1.25 each on average. These counts move charge from anions to cations, so they compare only between sites with like neighbours, and to about 0.03 electron. In our tests an imbalance of under 0.2 electron followed the gradient poorly.", "The gradient at Pd1, Pd2, Pd3 and Pd4 is what is left of large parts that cancel. In our repeats of gradients over 0.3 × 10²¹ V/m² that passed our other checks, our DFT code's and VASP's sizes differed by over a quarter at 3 of 36 sites of Pd and 12 of 55 of Pt.", "At Gd1, Gd2, Pd1, Pd2, Pd3 and Pd4, a coarser mesh of k-points may change the gradient by up to a quarter, or by 0.04 × 10²¹ V/m² where it is small.", "The remaining notes are on the crystal's structure and ground state.", "The magnetic order is undecided, since the lowest states are too close to rank with confidence."]}, "run_times": {"this_property": ["Our DFT code, r²SCAN single point with electric field gradients, 2 runs (28 atoms, spin-polarised): 8.2 min (84 k-points) and 16 min (168 k-points) on 16 vCPUs (Intel Xeon).", "Our DFT code, r²SCAN single point (28 atoms, 162 k-points, spin-polarised): 8.5 min on 16 vCPUs (AMD EPYC).", "Together these used 8.6 vCPU-hours."]}}